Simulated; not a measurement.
{"formula": "Fr2NaBiI6", "space_group": "Fm-3m", "property": "effective masses", "method": {"name": "r²SCAN+rVV10 without spin–orbit coupling or phonons, as the bare bands' conductivity masses, averaged over each edge's carriers at 300 K", "program": "The DFT code and BoltzTraP2 26.3.1", "known_error": "Without spin–orbit coupling, masses in compounds of Tl, Pb, Bi, Po or At can be far off, and in our tests on two lead chalcogenides were about four times the measured ones or more."}, "notes": ["The distance to the next band is the least at one k-point, among the states within 0.1 eV of the edge.", "Spin–orbit coupling on its heavy atoms can change the masses markedly.", "Spin–orbit coupling splits a degenerate valence top, and in our tests on nine cubic crystals made the holes' density-of-states mass 1.8 times lighter.", "The remaining notes are on the crystal's structure and ground state.", "Nearly all the compounds of Fr from which the hull is built are copies of like elements' compounds, so a missing competing phase is likelier than usual.", "Without spin–orbit coupling, the gap in r²SCAN+rVV10 of a compound of Pb, Bi or Po can be far wider than the real one, as it is in PbTe and Bi₂Te₃.", "With spin–orbit coupling a gap in r²SCAN+rVV10 is usually too narrow, so it needn't be nearer the real one than the gap without."], "caution": "Some of these results are doubtful; see the notes after them.", "values": {"electron_mass_mₑ": 0.35, "electron_density_of_states_mass_mₑ": 0.89, "effective_density_of_conduction_states_at_300_K_per_cm3": 2.1e+19, "conduction_bottom_at": "L", "distance_to_the_next_conduction_band_eV": 1.1, "hole_mass_mₑ": 1.4, "hole_density_of_states_mass_mₑ": 5.4, "effective_density_of_valence_states_at_300_K_per_cm3": 3.2e+20, "valence_top_at": "Γ", "distance_to_the_next_valence_band_eV": 0.0}, "structure": {"cell": {"a": 12.23}, "sites": [["Fr", "8c", 0.25, 0.25, 0.25], ["Na", "4a", 0, 0, 0], ["Bi", "4b", 0.5, 0.5, 0.5], ["I", "24e", 0.2509, 0, 0]], "relaxed_in": "r²SCAN+rVV10", "starting_structure": "a guess, made by putting other elements into another crystal's structure, with its cell estimated from like compounds, by learned potentials and a fit to DFT's volumes"}, "ground_state": {"method": "r²SCAN+rVV10", "program": "dft", "energy_above_hull_meV_per_atom": 26, "magnetic_order": "none"}, "notes_on_the_results": {"notes": ["Three bands meet at the valence top, to within 5 meV.", "With spin–orbit coupling the conduction bottom is at Γ, so the electrons' masses may differ from these."]}, "run_times": {"this_property": ["r²SCAN+rVV10 single point with band energies (10 atoms, 3×3×3 k-mesh, bands at 10 k-points): 42 s on 4 vCPUs (Intel Xeon).", "r²SCAN+rVV10 single point with band energies, 5 runs (10 atoms, 3×3×3 k-mesh): from 20 s (bands at 69 k-points) to 64 s (bands at 320 k-points) on 16 vCPUs (Intel Xeon), summing to 3.6 min.", "BoltzTraP2, band interpolation and Boltzmann transport (10 atoms, 8 bands, 322 irreducible k-points): 6 s on 4 vCPUs (AMD EPYC).", "Together these used 60 vCPU-minutes."]}}